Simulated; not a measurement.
{"formula": "NaPu5Br12", "space_group": "C2/m", "property": "magnetic ground state among collinear orders", "method": {"name": "r²SCAN+rVV10", "program": "dft", "known_error": "On compounds of Ce, Yb and the actinides in our tests, it told rightly whether a magnet has a net moment or is an antiferromagnet in 29 of 41, and gave moments to 30 of 43 that have no magnetic order."}, "notes": ["The moments are spins alone, and a site's is that within a sphere whose radius is about 0.4 of its atom's shortest bond.", "A label such as Pu1 counts that element's sites, in the structure's order.", "The values with spin–orbit coupling rest on a further run, with no atom moved and the spins started along c. All the others leave it out. A small change in an actinide's spin doesn't show that the coupling matters little.", "The polarisation is averaged over about 0.1 eV.", "A partly filled 5f shell has several states in r²SCAN, and a calculation can end in one that is up to 0.1 eV per atom above the lowest, with another gap and another ranking of the magnetic orders. In our tests, r²SCAN's volumes for metals with moments on plutonium ran from 6% too small to 10% too large. In our tests, r²SCAN put plutonium's dihalides, Pu₂Cl₅ and Pu₂Br₅ 50 to 150 meV per atom below mixtures of the metal and the trihalide. That is doubtful, since a study of the phase diagram of Pu and PuCl₃ found no lower chloride (Los Alamos report LADC-5728).", "The moments on plutonium are the spins alone, without the orbital moment, which opposes the spin and is usually as large or larger. The real moments on plutonium, and their order, may be quite different, and in many such metals they vanish. With five 5f electrons plutonium's real moment is about 1 μB at most, and with six it is zero, so a larger spin here doesn't mean a larger real moment.", "Without a U, r²SCAN+rVV10 can turn an insulating oxide or halide with moments into a metal.", "r²SCAN+rVV10 can give a metal moments that are too large, or that the real one lacks, and can choose the wrong order."], "caution": "Some of these results are doubtful; see the notes after them.", "values": {"magnetic_order": "ferromagnetic", "kind_of_order_is_decided_in_this_method": false, "net_moment_μB_per_formula_unit": 29.0, "magnetisation_T": 0.56, "site_moments_μB": {"Pu1": 5.44, "Pu2": 5.3, "Pu3": 5.45}, "spin_polarisation_at_fermi_level_percent": 100, "whole_band_gap_of_the_insulating_spin_eV": 5.08, "with_spin_orbit": {"sizes_of_spin_moments_μB": {"Pu": {"from": 5.13, "to": 5.26}}, "net_spin_moment_μB_per_formula_unit": 28.31}, "without_it_on_the_same_k_points": {"sizes_of_spin_moments_μB": {"Pu": {"from": 5.3, "to": 5.44}}, "net_spin_moment_μB_per_formula_unit": 29.0}, "list_of_orders": [{"order": "spins opposed in none of the Pu1–Pu3 pairs at 4.30 Å, none of the Pu3–Pu3 pairs at 4.30 Å and half of the Pu2–Pu3 pairs at 6.68 Å", "energy_meV_per_magnetic_atom": -7.4}, {"order": "parallel spins", "energy_meV_per_magnetic_atom": 0}, {"order": "spins opposed in half of the Pu1–Pu3 pairs at 4.30 Å, 1/4 of the Pu3–Pu3 pairs at 4.30 Å and 1/4 of the Pu2–Pu3 pairs at 6.68 Å", "energy_meV_per_magnetic_atom": 1.3}, {"order": "spins opposed in all of the Pu1–Pu3 pairs at 4.30 Å, all of the Pu3–Pu3 pairs at 4.30 Å and all of the Pu2–Pu3 pairs at 6.68 Å", "energy_meV_per_magnetic_atom": 13.5}]}, "structure": {"cell": {"a": 7.609, "b": 13.127, "c": 12.42, "beta": 101.76}, "sites": [["Na", "2a", 0, 0, 0], ["Pu", "2d", 0, 0.5, 0.5], ["Pu", "4g", 0, 0.3335, 0], ["Pu", "4h", 0, 0.1669, 0.5], ["Br", "4i", 0.2096, 0, 0.6297], ["Br", "4i", 0.3772, 0, 0.1282], ["Br", "8j", 0.2102, 0.3336, 0.6299], ["Br", "8j", 0.1244, 0.1675, 0.8718]], "relaxed_in": "r²SCAN+rVV10", "starting_structure": "a calculated one from the Alexandria database"}, "ground_state": {"method": "r²SCAN+rVV10", "program": "dft", "energy_above_hull_meV_per_atom": 37}, "notes_on_the_results": {"notes": ["By their coarse meshes of k-points, the list's energies can be several meV off.", "The magnetic order is undecided, since the states that were compared may fill their orbitals differently. The values are for the one that ends lowest.", "This is the lowest state found from 32 collinear starts. The list's distances and energies, per Pu, are from rougher runs with fewer k-points, on the structure to which parallel spins first relaxed. With the two compared states relaxed and with the full k-points, the best other state lies 30 meV per Pu higher. The list leaves out further states, from +8.0 up.", "The list has an opposed order 7.4 meV per Pu below parallel spins, and no final run has, so they probably reached different fillings of the orbitals. So the order is in doubt, and the final runs' difference needn't be a coupling of the spins.", "It is a half-metal, with its gap in the minority spin. DFT can miss strong correlation in the 5f bands of plutonium, so the real states at the Fermi level may be quite different."]}}